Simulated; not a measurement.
{"formula": "Ba4Y2Fe2O11", "space_group": "Pmc2_1", "property": "electric field gradients and quadrupole couplings", "method": {"name": "r²SCAN+U (U = 2.5 eV on Fe)", "program": "dft", "known_error": "In our tests on 74 crystals, none a known magnet or with a U, 83 quadrupole couplings lay typically 10% from the measured ones, but small ones can be far off, and in four salts with nearly degenerate d orbitals Fe's Mössbauer splittings were mostly 1.6 to 3 times too large."}, "notes": ["The gradients are for atoms at rest. Vzz is the tensor's principal value of largest size. A coupling is the size of eQVzz/h, for the isotope's tabulated quadrupole moment Q (Stone, IAEA, INDC(NDS)-0833, 2021). A site's number counts its element's sites in the structure's order.", "The gradients are those of the magnetic state, whose order, uneven filling of the orbitals or slight distortion can give a site a gradient or an asymmetry that the structure's symmetry forbids. Where it makes a site's atoms differ, the largest is given. An NQR line leaves out the hyperfine field of that order, which would split it.", "The remaining notes are on the crystal's structure and ground state.", "In our tests on oxides, the gap in r²SCAN with a U missed measured ones by 0.5 eV on average, and was about as often too wide as too narrow.", "r²SCAN+U can choose the wrong magnetic order, or give one to a crystal that really has none."], "caution": "Some of these results are doubtful; see the notes after them.", "values": {"sites": {"Ba1": {"Vzz_1e21_V_per_m2": -6.14, "asymmetry": 0.85, "isotope": "137Ba", "quadrupole_coupling_size_MHz": 35.0, "highest_NQR_line_MHz": 19.5}, "Ba2": {"Vzz_1e21_V_per_m2": -7.4, "asymmetry": 0.89, "isotope": "137Ba", "quadrupole_coupling_size_MHz": 42.3, "highest_NQR_line_MHz": 23.7}, "Y1": {"Vzz_1e21_V_per_m2": 15.2, "asymmetry": 0.18}, "Y2": {"Vzz_1e21_V_per_m2": 2.79, "asymmetry": 0.39}, "Fe1": {"Vzz_1e21_V_per_m2": 3.74, "asymmetry": 0.24}, "Fe2": {"Vzz_1e21_V_per_m2": 5.08, "asymmetry": 0.06}, "O1": {"Vzz_1e21_V_per_m2": 9.86, "asymmetry": 0.39, "Vzz_axis": "towards a neighbouring Fe", "isotope": "17O", "quadrupole_coupling_size_MHz": 6.1, "highest_NQR_line_MHz": 1.78}, "O2": {"Vzz_1e21_V_per_m2": 5.43, "asymmetry": 0.42, "Vzz_axis": "towards a neighbouring Fe", "isotope": "17O", "quadrupole_coupling_size_MHz": 3.36, "highest_NQR_line_MHz": 0.976}, "O3": {"Vzz_1e21_V_per_m2": 2.41, "asymmetry": 0.1, "Vzz_axis": "along its bonds to Fe and Y", "isotope": "17O", "quadrupole_coupling_size_MHz": 1.49, "highest_NQR_line_MHz": 0.446}, "O4": {"Vzz_1e21_V_per_m2": -3.03, "asymmetry": 0.34, "Vzz_axis": "towards a neighbouring Y", "isotope": "17O", "quadrupole_coupling_size_MHz": 1.87, "highest_NQR_line_MHz": 0.55}, "O5": {"Vzz_1e21_V_per_m2": -2.09, "asymmetry": 0.35, "Vzz_axis": "towards a neighbouring Y", "isotope": "17O", "quadrupole_coupling_size_MHz": 1.29, "highest_NQR_line_MHz": 0.38}, "O6": {"Vzz_1e21_V_per_m2": 5.99, "asymmetry": 0.61, "Vzz_axis": "at 18° to its shortest bond (to Fe)", "isotope": "17O", "quadrupole_coupling_size_MHz": 3.71, "highest_NQR_line_MHz": 1.05}, "O7": {"Vzz_1e21_V_per_m2": 6.47, "asymmetry": 0.62, "Vzz_axis": "at 13° to its shortest bond (to Fe)", "isotope": "17O", "quadrupole_coupling_size_MHz": 4.0, "highest_NQR_line_MHz": 1.13}, "O8": {"Vzz_1e21_V_per_m2": 6.26, "asymmetry": 0.49, "Vzz_axis": "along a (towards a neighbouring Fe)", "isotope": "17O", "quadrupole_coupling_size_MHz": 3.87, "highest_NQR_line_MHz": 1.11}, "O9": {"Vzz_1e21_V_per_m2": 6.05, "asymmetry": 0.62, "Vzz_axis": "at 16° to its shortest bond (to Fe)", "isotope": "17O", "quadrupole_coupling_size_MHz": 3.74, "highest_NQR_line_MHz": 1.05}}}, "structure": {"cell": {"a": 8.117, "b": 12.127, "c": 6.06}, "sites": [["Ba", "4c", 0.2276, 0.1071, 0], ["Ba", "4c", 0.2378, 0.3685, 0.4735], ["Y", "2a", 0, 0.3738, 0.9747], ["Y", "2b", 0.5, 0.1253, 0.502], ["Fe", "2a", 0, 0.1379, 0.485], ["Fe", "2b", 0.5, 0.3408, 0.9761], ["O", "2a", 0, 0.0199, 0.2951], ["O", "2a", 0, 0.2364, 0.729], ["O", "2a", 0, 0.2534, 0.2499], ["O", "2a", 0, 0.4873, 0.698], ["O", "2b", 0.5, 0.0198, 0.7909], ["O", "2b", 0.5, 0.2529, 0.2154], ["O", "2b", 0.5, 0.2912, 0.6982], ["O", "4c", 0.2276, 0.1286, 0.5083], ["O", "4c", 0.2929, 0.3939, 0.9911]], "relaxed_in": "r²SCAN+U (U = 2.5 eV on Fe)", "starting_structure": "a measured one from the Crystallography Open Database"}, "ground_state": {"method": "r²SCAN+U", "program": "dft", "energy_above_hull_meV_per_atom": 12, "magnetic_order": "ferrimagnetic"}, "notes_on_the_results": {"notes": ["By Löwdin's projections, O1's p orbital along the axis of Vzz holds 1.51 electrons, and the two across it 1.72 each on average; O7's p orbital along the axis of Vzz holds 1.55 electrons, and the two across it 1.72 each on average; O8's p orbital along the axis of Vzz holds 1.56 electrons, and the two across it 1.72 each on average. These counts move charge from anions to cations, so they compare only between sites with like neighbours, and to about 0.03 electron. In our tests such counts followed large changes of a gradient, but not always those of about 10%.", "Where the asymmetry is near 1, Vzz's sign and axis say little.", "The remaining notes are on the crystal's structure and ground state.", "The electrons with a U may settle in several states, and this is the lowest that a search found in this cell."]}, "run_times": {"this_property": ["r²SCAN+U single point with electric field gradients (38 atoms, 72 k-points, spin-polarised): 89 s on 16 vCPUs (AMD EPYC).", "r²SCAN+U single point (38 atoms, 72 k-points, spin-polarised): 2.3 min on 16 vCPUs (AMD EPYC).", "Together these used 61 vCPU-minutes."]}}